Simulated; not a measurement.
{"film": "amorphous InGaZnO₄ (cooled at 3 K/ps)", "defect": "an oxygen vacancy", "method": "Plane-wave PAW DFT in VASP 6.6.1, with the potentials In_d, Ga_d_GW, Zn, O and H, at 450 eV, in a periodic amorphous cell of about 72 metal atoms, made self-consistent at the one k-point (¼, ¼, ¼). Each run begins with a rough one in PBEsol, which in a charged cell gives a BRMIX warning, as it starts from neutral atoms. Every run is a single point at a structure that r²SCAN relaxed in our DFT code, in a cell that a learned potential had quenched. A defect's structure is a minimum from a search about one site. It needn't be the lowest there, nor its charge the stable one. The cell has one defect for about 100 O, and a uniform background cancels any charge. Its O are matched to the perfect film's by the least movement, which also names any vacant site, and a distance from the defect is from the nearest of that site and its H. r²SCAN and LAK are meta-GGAs, and HSE06 is a screened hybrid. A hyperfine coupling, as ESR or ENDOR sees it, is between the cell's one unpaired electron and a nucleus, with the atoms at rest, scalar relativity and no spin–orbit coupling. It has an isotropic (Fermi contact) part and a dipolar one, and its principal values include both. The core's polarisation is included for O, and left out for the metals. The nuclear g-factors are 5.586 for ¹H, −0.758 for ¹⁷O, 1.231 for ¹¹⁵In, 1.344 for ⁶⁹Ga and 0.350 for ⁶⁷Zn, from PySCF's table. An atom's spin is that within its own sphere, so the atoms' spins add up to less than one, and H's small sphere holds only about 37% of a neutral H atom's. The spread is the share of the atoms over which the spin lies, by the participation ratio of their spins' sizes. The pattern's standard deviation is that in field of all the ESR lines together, resolved splittings included, from the couplings of all the cell's In, Ga and H, taken as those isotopes, over all directions, at a g of 2 and in a much greater field. It isn't one line's width, and where one nucleus gives most of it, ESR may see separate lines. In, Ga and Zn count as bonded to O within 2.65, 2.35 and 2.5 Å, and to H within 2.45, 2.2 and 2.25, and H to O within 1.3.", "film's_making": "The film is modelled by 8 cubic, periodic and stoichiometric cells of 168 atoms, with no surface and no hydrogen of their own. A learned potential cooled each from a melt, at 3 K/ps from 1,900 to 700 K, at no pressure. r²SCAN relaxed the cells to zero pressure, though a cube keeps a shear stress of about 1 GPa, and aged them: it put a vacancy (neutral, and +2) or a proton at each O, or a hydride beside each metal atom, relaxed, undid that and relaxed again, and kept any form that was over 0.04 eV lower with no O–O or metal–metal bond. A wider search can still find lower ones. A sputtered or ALD film isn't made so, and its structure may differ.", "known_errors": "Such a form is almost never the stable one, and many sites have none. Of about 2,100, 99% lay over the mean of the two neighbouring charges in HSE06, and a neutral H atom by 1.7 to 3.2 eV. In eight small radicals in r²SCAN, each element's largest principal values were on average within 3% of those of PySCF with all electrons. In another, whose spin lies in a p orbital of O, r²SCAN's isotropic part there was 50% too large, and HSE06's 4%. At a Zn with spin in its d shell, the core's term that is left out can exceed the isotropic coupling. In six defects' cells in r²SCAN, four k-points moved the largest isotropic coupling by at most 3%, though in three the gap closed, so a larger cell, which wasn't tried, might not hold the electron so. LAK's and HSE06's values are at r²SCAN's structure, and would differ at their own. No second code has repeated a film.", "lab_check": "Against the largest principal values at ten nuclei, of interstitial Zn in ZnSe, H in CaF₂, muonium in MgO and the radicals ZnH, GaO and InO, HSE06's median miss was 5%, with eight within 30%, which passes our bars of 15% and three quarters. r²SCAN's was 5%, and LAK's 6%. But the only Ga and In among them, in GaO and InO, were 46 and 68% too small in HSE06, 30 and 44% in r²SCAN, and 10 and 12% in LAK. We found no measured coupling of a vacancy, or in a film.", "series": "Hyperfine couplings: oxygen vacancies in amorphous InGaZnO₄ (cooled at 3 K/ps)", "cell": {"name": "cell 5, site 127", "atoms_with_no_defect": "In24 Ga24 Zn24 O96", "side_Å": 12.88, "film's_density_g/cm³": 5.88}, "charge": "+1", "metals_about_the_vacant_site_in_the_perfect_film": "In2Zn", "atoms_within_4_Å_of_the_defect_or_described_below,_by_their_numbers_in_this_cell,_xyz_in_Å": "the vacant site: 0.00 0.00 0.00; Zn 52: -1.74 0.79 0.16; In 17: 0.26 -1.18 1.58; In 8: 0.86 -0.85 -1.61; O 103: -1.45 0.68 2.01; O 133: 0.91 -2.48 -0.11; O 163: 0.33 0.85 -2.76; O 128: 1.04 0.53 2.75; O 123: -1.32 -1.81 -2.00; O 114: -0.14 2.88 0.88; O 89: -1.89 2.13 -1.29; O 76: 2.95 -0.39 -1.26; Ga 28: -0.13 2.00 2.56; O 122: -1.48 -2.23 1.84; O 156: 2.61 1.88 0.59; Zn 50: -3.06 -1.24 -1.41; O 110: -3.63 0.33 -0.10; Ga 35: 1.67 3.39 0.82; Ga 24: 3.52 1.37 -0.93; Zn 70: -1.32 1.66 -3.26; Ga 44: -1.60 3.55 -0.11; O 102: 1.72 -2.08 2.88; In 13: -0.41 -3.75 -1.31; In 4: 2.41 -4.22 0.15", "electrons": "one more than O²⁻, OH⁻, H⁻ and H₂ need", "spin's_spread": {"r²SCAN": 0.081, "LAK": 0.077, "HSE06": 0.07}, "atom_with_the_most_spin_in_its_sphere": {"r²SCAN": "In 17", "LAK": "In 17", "HSE06": "In 17"}, "nuclei,_which_are_any_H_and_the_atoms_with_the_most_spin_or_contact_density": [{"nucleus": "¹¹⁵In of atom 17", "neighbours": "O at 2.05, 2.15, 2.21, 2.23 and 2.56 Å; nearest metal Zn at 3.14 Å", "from_the_defect_Å": 1.99, "in_the_perfect_film": "O at 2.04, 2.07, 2.11, 2.21 and 2.28 Å; nearest metal Zn at 3.20 Å", "moved_from_there_Å": 0.17, "spin_in_s,_p_and_d": {"r²SCAN": "0.047 0.033 0.007", "LAK": "0.048 0.037 0.006", "HSE06": "0.055 0.035 0.007"}, "isotropic_coupling_MHz": {"r²SCAN": 1416, "LAK": 1342, "HSE06": 1550}, "principal_values_MHz": {"r²SCAN": [1376, 1380, 1494], "LAK": [1296, 1301, 1428], "HSE06": [1505, 1509, 1635]}}, {"nucleus": "¹⁷O of atom 133", "neighbours_(and_how_many_O_each_metal_has)": "In at 2.19 Å (5 O), In at 2.21 Å (5 O), In at 2.23 Å (5 O), In at 2.32 Å (6 O)", "from_the_defect_Å": 2.64, "in_the_perfect_film": "In at 2.15 Å (5 O), In at 2.18 Å (6 O), In at 2.21 Å (5 O), In at 2.35 Å (6 O)", "moved_from_there_Å": 0.16, "spin_in_s,_p_and_d": {"r²SCAN": "0.012 0.068 0.000", "LAK": "0.011 0.073 0.000", "HSE06": "0.013 0.070 0.000"}, "isotropic_coupling_MHz": {"r²SCAN": -107, "LAK": -106, "HSE06": -116}, "principal_values_MHz": {"r²SCAN": [-93, -94, -134], "LAK": [-93, -93, -132], "HSE06": [-101, -102, -145]}}, {"nucleus": "¹¹⁵In of atom 8", "neighbours": "O at 2.10, 2.12, 2.17, 2.21 and 2.41 Å; nearest metal In at 3.18 Å", "from_the_defect_Å": 2.02, "in_the_perfect_film": "O at 2.04, 2.10, 2.15, 2.19, 2.35 and 2.43 Å; nearest metal In at 3.20 Å", "moved_from_there_Å": 0.05, "spin_in_s,_p_and_d": {"r²SCAN": "0.043 0.027 0.007", "LAK": "0.043 0.029 0.007", "HSE06": "0.048 0.028 0.008"}, "isotropic_coupling_MHz": {"r²SCAN": 1299, "LAK": 1179, "HSE06": 1355}, "principal_values_MHz": {"r²SCAN": [1265, 1266, 1366], "LAK": [1141, 1142, 1253], "HSE06": [1318, 1319, 1428]}}, {"nucleus": "¹⁷O of atom 103", "neighbours_(and_how_many_O_each_metal_has)": "Zn at 1.87 Å (3 O), Ga at 1.94 Å (5 O), In at 2.16 Å (6 O), In at 2.56 Å (5 O)", "from_the_defect_Å": 2.57, "in_the_perfect_film": "Ga at 1.89 Å (4 O), Zn at 1.95 Å (4 O), In at 2.07 Å (5 O)", "moved_from_there_Å": 0.53, "spin_in_s,_p_and_d": {"r²SCAN": "0.005 0.045 0.000", "LAK": "0.006 0.047 0.000", "HSE06": "0.006 0.043 0.000"}, "isotropic_coupling_MHz": {"r²SCAN": -48.6, "LAK": -50.8, "HSE06": -49.6}, "principal_values_MHz": {"r²SCAN": [-39.5, -39.9, -66.4], "LAK": [-42.0, -42.1, -68.2], "HSE06": [-40.5, -40.9, -67.4]}}, {"nucleus": "⁶⁷Zn of atom 52", "neighbours": "O at 1.87, 1.96 and 1.98 Å; nearest metal Ga at 2.78 Å", "from_the_defect_Å": 1.92, "in_the_perfect_film": "O at 1.87, 1.95, 1.96 and 2.12 Å; nearest metal Ga at 2.85 Å", "moved_from_there_Å": 0.07, "spin_in_s,_p_and_d": {"r²SCAN": "0.016 0.021 0.012", "LAK": "0.014 0.021 0.013", "HSE06": "0.016 0.021 0.010"}, "isotropic_coupling_MHz": {"r²SCAN": 71.4, "LAK": 62.5, "HSE06": 70.2}, "principal_values_MHz": {"r²SCAN": [64.9, 68.8, 80.5], "LAK": [55.3, 59.4, 72.8], "HSE06": [64.0, 67.3, 79.4]}}, {"nucleus": "¹¹⁵In of atom 4", "neighbours": "O at 2.12, 2.13, 2.14, 2.15, 2.27 and 2.32 Å; nearest metal Ga at 3.18 Å", "from_the_defect_Å": 4.86, "in_the_perfect_film": "O at 2.12, 2.14, 2.15, 2.16, 2.18 and 2.30 Å; nearest metal Ga at 3.16 Å", "moved_from_there_Å": 0.04, "spin_in_s,_p_and_d": {"r²SCAN": "0.005 0.003 0.002", "LAK": "0.004 0.003 0.002", "HSE06": "0.005 0.004 0.002"}, "isotropic_coupling_MHz": {"r²SCAN": 148, "LAK": 121, "HSE06": 134}, "principal_values_MHz": {"r²SCAN": [143, 143, 157], "LAK": [116, 117, 131], "HSE06": [128, 129, 144]}}], "ESR_pattern's_standard_deviation_mT": {"whole": {"r²SCAN": 198.7, "LAK": 184.4, "HSE06": 212.4}, "without_the_nucleus_that_adds_most": {"r²SCAN": 135.4, "LAK": 122.5, "HSE06": 140.6}}, "run_times": ["r²SCAN single point with spin, and hyperfine couplings, in VASP (167 atoms): 2,124 s on 16 vCPUs (AMD EPYC).", "LAK single point with spin, and hyperfine couplings, in VASP (167 atoms): 1,786 s on 16 vCPUs (Intel Xeon).", "HSE06 single point with spin, and hyperfine couplings, in VASP (167 atoms): 4,843 s on 32 vCPUs (Intel Xeon)."]}